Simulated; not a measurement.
{"formula": "Rb2Ca2US6", "space_group": "C2/m", "property": "electric field gradients and quadrupole couplings", "method": {"name": "r²SCAN+rVV10", "program": "dft", "known_error": "In our tests on 74 crystals, 83 quadrupole couplings of various elements lay typically 10% from the measured ones, and within 25% four times in five, though small ones can be far off."}, "notes": ["The gradients are for atoms at rest. Vzz is the tensor's principal value of largest size. A coupling is the size of eQVzz/h, for the isotope's tabulated quadrupole moment Q (Stone, IAEA, INDC(NDS)-0833, 2021). A site's number counts its element's sites in the structure's order. The gradients are calculated with harder PAW data than usual, which can change the gradients at elements other than U by about a tenth.", "Spin–orbit coupling is left out, which can move the gradients at and beside U. In our tests it moved some heavy elements' by next to nothing, and Bi's in Bi₂Se₃ by over half.", "The remaining notes are on the crystal's structure and ground state.", "The gap in r²SCAN+rVV10 is typically 20 to 30% too narrow, by our tests.", "With spin–orbit coupling a gap in r²SCAN+rVV10 is usually too narrow, so it needn't be nearer the real one than the gap without."], "structure": {"cell": {"a": 6.992, "b": 11.95, "c": 8.062, "beta": 107.68}, "sites": [["Rb", "4g", 0, 0.1753, 0], ["Ca", "4h", 0, 0.3343, 0.5], ["U", "2c", 0, 0, 0.5], ["S", "4i", 0.2361, 0, 0.3111], ["S", "8j", 0.2188, 0.1529, 0.6895]], "relaxed_in": "r²SCAN+rVV10", "starting_structure": "a calculated one from the Alexandria database"}, "values": {"sites": {"Rb": {"Vzz_1e21_V_per_m2": -5.36, "asymmetry": 0.31, "isotope": "87Rb", "quadrupole_coupling_size_MHz": 17.3, "highest_NQR_line_MHz": 8.78}, "Ca": {"Vzz_1e21_V_per_m2": 1.05, "asymmetry": 0.1, "isotope": "43Ca", "quadrupole_coupling_size_MHz": 1.04, "highest_NQR_line_MHz": 0.222}, "U": {"Vzz_1e21_V_per_m2": 6.47, "asymmetry": 0.05, "Vzz_axis": "at 53° to its shortest bond (to S)"}, "S1": {"Vzz_1e21_V_per_m2": 1.09, "asymmetry": 0.12, "isotope": "33S", "quadrupole_coupling_size_MHz": 1.83, "highest_NQR_line_MHz": 0.917}, "S2": {"Vzz_1e21_V_per_m2": 1.04, "asymmetry": 0.28, "isotope": "33S", "quadrupole_coupling_size_MHz": 1.74, "highest_NQR_line_MHz": 0.883}}}, "ground_state": {"method": "r²SCAN+rVV10", "program": "dft", "energy_above_hull_meV_per_atom": 45, "magnetic_order": "none"}, "run_times": {"this_property": ["r²SCAN+rVV10 single point with electric field gradients (11 atoms, 135 k-points, 800 eV cutoff): 1.8 min on 16 vCPUs (Intel Xeon)."]}}